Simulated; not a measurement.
{"subject": "Diffusion of one Ir adatom at a B step (with a triangular microfacet) of Pd(111)", "series": ["Adatoms at a B step (with a triangular microfacet) of Pd(111), in which the adatom changes", "Ir adatoms at a B step (with a triangular microfacet) of metals' close-packed faces, in which the substrate's metal changes"], "substrate": "The cell has Pd₉₆ and one adatom, in 10.96 × 12.85 Å at 90°, and is 24.9 Å high. It was cut from the fcc crystal (a = 3.875 Å in PBEsol), with close-packed rows along x, and its lowest 48 atoms are held. The slab is the vicinal (3 3 2) face, whose straight steps have no kinks and lie only five or six rows apart. The clean slab was relaxed in each semilocal method, also from one random shake, which found nothing lower by over 0.02 eV. No other reconstruction was tried, whatever the real face does.", "method": {"PBEsol": "Plane-wave PAW in the DFT code, with a cutoff of 420 eV (the middle of a smooth one), 3 × 3 k-points centred on Γ, Gaussian smearing of 0.15 eV extrapolated to zero, and a dipole correction. Spin is collinear, with a free moment. Each site and saddle is converged to 0.03 eV/Å on DFT's own forces, and each saddle's DFT curvature along its path is negative or nearly zero, unless a doubt says otherwise. Forces had an SCF tolerance of 1e-6 eV an atom, which is looser than the default. Each energy had the default, and the program's search for lower electronic states. In a magnetic slab that search keeps the order of the slab's moments.", "r²SCAN+rVV10": "Converged in the same way at its own lattice constant (+0.4%), with a cutoff of 570 eV. Its points began at PBEsol's, and it had no search of its own for other sites or paths.", "RPBE": "Converged in the same way at its own lattice constant (+2.7%), with a cutoff of 420 eV. Its points began at PBEsol's, and it had no search of its own for other sites or paths.", "search": "The learned potential PET-MAD-S v1.6.0, corrected to this case's 30 PBEsol points, proposed the structures. From 19 unlike places it found 6 sites and traced 4 paths between sites, and 2 exchanges with one surface atom, of which DFT followed the lowest if it came within about 0.6 eV of the hops. Every energy here is DFT's, but which sites a saddle joins, and the stability of each point in other directions, rest on that corrected potential.", "left_out": "The energies have no zero-point or thermal part, and no spin–orbit coupling. The cell is neutral, and the surface has no defects but those named."}, "known_errors": ["Against 5 measured barriers along steps, r²SCAN+rVV10's median error is 35% (0.27 eV), and against 10 measured Ehrlich–Schwoebel barriers it is 0.15 eV (120% of their mean size), with 0.68 eV the worst. PBEsol's are 39% and 136%, and RPBE's 30% and 98%. Always guessing the median measured value would err by 18% and 0.05 eV (44%), so both miss our marks. It was noticed afterwards that one measured descent probably counts from a trap at the step's brink. Counted so, r²SCAN+rVV10's median error falls to 0.10 eV (85%), which still misses. Real steps have kinks, at which descent can be easier. On flat faces, mostly of metals, r²SCAN+rVV10's barriers have a median error of 26% against 87 measurements, which misses our mark of 20%.", "Against 26 measured adsorption energies of metal atoms, nearly all on metals, r²SCAN+rVV10's median error is 26% (0.53 eV; always guessing the measured median gives 15%), and it binds too strongly in 21. That misses our mark of 10%.", "A harder search from other starts, begun on another potential, was made for 7 random cases of this sort (1 slower one had not ended, and may do worse). It changed none of 27 barriers by over 0.03 eV, and 1 more had a value in only one of the searches. Rearranged structures are only met by chance, and it met one over 0.1 eV below the usual search's lowest in none of those cases.", "In 4 random cases at steps, one more layer with a finer k-mesh and more vacuum changed barriers by a mean of 0.02 eV (4% of their mean size) and at most 0.05 eV, and adsorption energies by a mean of 0.01 eV (1% or less of their mean size) and at most 0.01 eV. It changed one case's Ehrlich–Schwoebel barriers by more, from +0.09 to -0.06 eV by a hop, and from -0.07 to -0.16 by exchange. Wider terraces weren't tried. "], "meanings": "An adsorption energy is from the clean slab and the free atom, and is negative where the atom binds. The terrace's hop runs along the step, between the first and second rows behind the edge's own. A barrier for descending counts from the lowest site at the brink, or from the terrace's if the brink has none. An Ehrlich–Schwoebel barrier is the descent's saddle less that of the terrace's hop. In an exchange the adatom takes the place of an atom of the edge, and pushes it out to the step's foot. Exchange on the terrace and along the foot isn't covered, though on some (100) faces it is the terrace's easier move.", "doubts": ["Some of these results are doubtful; see the notes after them."], "energies_eV": {"barrier for hopping on the terrace": {"PBEsol": 0.076, "r²SCAN+rVV10": 0.109, "RPBE": 0.083}, "barrier for hopping along the step's foot": {"PBEsol": 0.719, "r²SCAN+rVV10": 0.642, "RPBE": 0.588}, "barrier for descending by a hop": {"PBEsol": 0.826, "r²SCAN+rVV10": 0.595, "RPBE": 0.586}, "Ehrlich–Schwoebel barrier, by a hop": {"PBEsol": 0.728, "r²SCAN+rVV10": 0.59, "RPBE": 0.532}, "barrier for descending by exchange": {"PBEsol": 0.021, "r²SCAN+rVV10": 0.017, "RPBE": 0.028}, "Ehrlich–Schwoebel barrier, by exchange": {"PBEsol": -0.077, "r²SCAN+rVV10": 0.011, "RPBE": -0.026}, "energy at the step's foot, from the terrace": {"r²SCAN+rVV10": -1.276, "RPBE": -1.053}, "adsorption energy at the step's foot": {"PBEsol": -6.388, "r²SCAN+rVV10": -5.68, "RPBE": -4.729}, "adsorption energy in the rearranged structure": {"PBEsol": -7.195}}, "agreement_between_methods": ["The barrier for hopping along the step's foot spans 0.131 eV among these 3 methods, or 20% of their mean size.", "The adsorption energy at the step's foot spans 1.659 eV among these 3 methods, or 30% of their mean size.", "Of descent by a hop and descent by exchange, descent by exchange is lower in PBEsol, r²SCAN+rVV10 and RPBE."], "rates_per_second": {"about": "At 25, 100, 250 and 400 °C, for crossing one copy of that saddle from the site that its barrier counts from, by transition-state theory with no tunnelling or recrossing. Every method takes PBEsol's prefactors, which treat the adatom alone, on a held slab, as a quantum harmonic oscillator. The prefactors haven't been checked against measurements, and an error of 0.1 eV in a barrier changes a rate 49-fold at 25 °C and 5.6-fold at 400 °C.", "hopping on the terrace": {"prefactor": "2.1e12, 2.1e12, 2.1e12, 2.1e12 (from vibrations of 2.5, 2.8 and 4.3 THz at the site, and 3.3 and 4.3 THz across the saddle)", "note": "The barrier is under 3 kT from 25 °C in PBEsol, and from 100 °C in RPBE, and from 250 °C in r²SCAN+rVV10. The motion is then no longer by separate hops, and the rate is only a scale.", "PBEsol": "1.1e11, 2.0e11, 4.0e11, 5.8e11", "r²SCAN+rVV10": "3.1e10, 7.2e10, 1.9e11, 3.3e11", "RPBE": "8.5e10, 1.6e11, 3.4e11, 5.1e11", "fastest_over_slowest": "3.6, 2.8, 2.1, 1.8"}, "hopping along the step's foot": {"prefactor": "2.0e12, 2.0e12, 2.0e12, 2.0e12 (from vibrations of 2.5, 3.6 and 3.8 THz at the site, and 3.6 and 4.5 THz across the saddle)", "PBEsol": "1.4e0, 4.0e2, 2.4e5, 8.5e6", "r²SCAN+rVV10": "2.9e1, 4.4e3, 1.3e6, 3.2e7", "RPBE": "2.4e2, 2.3e4, 4.4e6, 8.1e7", "fastest_over_slowest": "1.6e2, 59, 18, 9.6"}, "descending by a hop": {"prefactor": "2.0e12, 2.0e12, 2.0e12, 2.0e12 (from vibrations of 2.5, 2.6 and 4.4 THz at the site, and 3.4 and 4.3 THz across the saddle)", "PBEsol": "2.2e-2, 1.4e1, 2.2e4, 1.3e6", "r²SCAN+rVV10": "1.7e2, 1.8e4, 3.7e6, 7.0e7", "RPBE": "2.5e2, 2.4e4, 4.5e6, 8.1e7", "fastest_over_slowest": "1.1e4, 1.7e3, 2.1e2, 63"}, "descending by exchange": {"prefactor": "2.1e12, 2.1e12, 2.1e12, 2.1e12 (assumed to be that for hopping on the terrace, so these rates may be tenfold off or more)", "note": "The barrier is under 3 kT from 25 °C in PBEsol, r²SCAN+rVV10 and RPBE. The motion is then no longer by separate hops, and the rate is only a scale.", "PBEsol": "9.5e11, 1.1e12, 1.3e12, 1.5e12", "r²SCAN+rVV10": "1.1e12, 1.3e12, 1.5e12, 1.6e12", "RPBE": "7.2e11, 9.0e11, 1.1e12, 1.3e12", "fastest_over_slowest": "1.5, 1.4, 1.3, 1.2"}}, "sites_and_saddles_in_PBEsol": {"terrace site": {"nearest_neighbours_A": "2 Pd at 2.43, 1 Pd at 2.45", "distance_beyond_the_edge's_row_A": -3.01, "height_over_the_edge's_row_A": 1.85, "most_displaced_atom_of_the_slab": "Pd, by 0.16 Å", "adatom's_Bader_charge_e": 0.0, "adatom's_Hirshfeld_moment_muB": 1.38, "cell's_moment_muB": 6.65, "change_in_the_work_function_eV": -0.22, "atoms_around_the_adatom_A": "Ir 0.00 0.00 0.00; Pd 1.51 1.06 -1.59; Pd -1.51 1.06 -1.59; Pd 0.00 -1.41 -2.00; Pd 0.00 3.26 -1.28; Pd 2.74 -1.31 -1.99; Pd -2.74 -1.31 -1.99"}, "saddle on the terrace": {"energy_over_the_terrace_site_eV": 0.076, "nearest_neighbours_A": "2 Pd at 2.40, 1 Pd at 2.56", "distance_beyond_the_edge's_row_A": -3.6, "height_over_the_edge's_row_A": 1.8, "most_displaced_atom_of_the_slab": "Pd, by 0.28 Å", "adatom's_Bader_charge_e": 0.0, "adatom's_Hirshfeld_moment_muB": 1.54, "cell's_moment_muB": 7.83, "change_in_the_work_function_eV": -0.2, "adatom's_rough_share_of_the_motion_along_the_path": 0.66, "atoms_around_the_adatom_A": "Ir 0.00 0.00 0.00; Pd -1.10 -0.87 -1.95; Pd 0.53 1.81 -1.49; Pd 1.75 -0.72 -1.72; Pd -2.23 1.51 -1.37; Pd 0.39 -3.06 -2.25; Pd 3.20 1.61 -1.46; Pd 0.39 0.47 -3.88"}, "site at the brink": {"energy_over_the_terrace_site_eV": -0.022, "nearest_neighbours_A": "3 Pd at 2.44", "distance_beyond_the_edge's_row_A": -0.71, "height_over_the_edge's_row_A": 1.83, "most_displaced_atom_of_the_slab": "Pd, by 0.13 Å", "adatom's_Bader_charge_e": -0.04, "adatom's_Hirshfeld_moment_muB": 1.23, "cell's_moment_muB": 4.58, "change_in_the_work_function_eV": -0.16, "atoms_around_the_adatom_A": "Ir 0.00 0.00 0.00; Pd 0.00 -1.37 -2.02; Pd 1.45 1.10 -1.63; Pd -1.46 1.10 -1.63; Pd 2.73 -1.28 -1.99; Pd -2.73 -1.28 -1.99"}, "saddle of the descent by a hop": {"energy_over_the_terrace_site_eV": 0.804, "nearest_neighbours_A": "2 Pd at 2.37", "distance_beyond_the_edge's_row_A": 1.05, "height_over_the_edge's_row_A": 1.53, "most_displaced_atom_of_the_slab": "Pd, by 0.17 Å", "adatom's_Bader_charge_e": -0.03, "adatom's_Hirshfeld_moment_muB": 1.84, "cell's_moment_muB": 9.84, "change_in_the_work_function_eV": -0.08, "adatom's_rough_share_of_the_motion_along_the_path": 0.98, "atoms_around_the_adatom_A": "Ir 0.00 0.00 0.00; Pd -1.53 -0.73 -1.65; Pd 1.53 -0.73 -1.65; Pd 0.00 0.58 -3.51; Pd 0.00 -2.99 -1.99; Pd -1.37 2.90 -3.18; Pd 1.37 2.90 -3.18; Pd -4.16 -0.75 -1.68; Pd 4.16 -0.75 -1.68; Pd -2.75 0.61 -3.58; Pd 2.75 0.61 -3.58"}, "saddle of the descent by exchange": {"energy_over_the_terrace_site_eV": -0.001, "nearest_neighbours_A": "1 Pd at 2.41, 1 Pd at 2.42, 1 Pd at 2.51", "distance_beyond_the_edge's_row_A": -0.82, "height_over_the_edge's_row_A": 1.78, "most_displaced_atom_of_the_slab": "Pd, by 0.30 Å", "adatom's_Bader_charge_e": -0.04, "adatom's_Hirshfeld_moment_muB": 1.26, "cell's_moment_muB": 5.1, "change_in_the_work_function_eV": -0.15, "adatom's_rough_share_of_the_motion_along_the_path": 0.55, "atoms_around_the_adatom_A": "Ir 0.00 0.00 0.00; Pd -1.18 1.38 -1.59; Pd 0.39 -1.31 -1.99; Pd 1.68 1.11 -1.51; Pd -2.32 -1.13 -1.84; Pd 3.10 -1.20 -1.93; Pd -1.03 0.10 -3.97"}, "site at the step's foot": {"nearest_neighbours_A": "1 Pd at 2.50, 4 Pd at 2.54", "distance_beyond_the_edge's_row_A": 2.27, "height_over_the_edge's_row_A": -0.18, "most_displaced_atom_of_the_slab": "Pd, by 0.22 Å", "adatom's_Bader_charge_e": -0.01, "adatom's_Hirshfeld_moment_muB": 1.08, "cell's_moment_muB": 7.52, "change_in_the_work_function_eV": 0.01, "atoms_around_the_adatom_A": "Ir 0.00 0.00 0.00; Pd 0.00 -0.98 -2.30; Pd 1.40 1.39 -1.60; Pd -1.40 1.39 -1.60; Pd 1.37 -2.13 -0.18; Pd -1.37 -2.13 -0.18; Pd 2.75 -0.89 -2.12; Pd -2.75 -0.89 -2.12; Pd 0.00 3.71 -1.30"}, "saddle along the step's foot": {"energy_over_the_terrace_site_eV": -0.67, "nearest_neighbours_A": "1 Pd at 2.40, 1 Pd at 2.42, 2 Pd at 2.58", "distance_beyond_the_edge's_row_A": 2.13, "height_over_the_edge's_row_A": -0.2, "most_displaced_atom_of_the_slab": "Pd, by 0.32 Å", "adatom's_Bader_charge_e": 0.0, "adatom's_Hirshfeld_moment_muB": 1.37, "cell's_moment_muB": 7.62, "change_in_the_work_function_eV": -0.03, "adatom's_rough_share_of_the_motion_along_the_path": 0.75, "atoms_around_the_adatom_A": "Ir 0.00 0.00 0.00; Pd 0.00 -2.40 0.01; Pd 0.00 1.67 -1.75; Pd -1.37 -0.79 -2.04; Pd 1.37 -0.79 -2.04; Pd -2.70 -2.13 -0.13; Pd 2.70 -2.13 -0.13; Pd -2.74 1.52 -1.64; Pd 2.74 1.52 -1.64; Pd 0.00 -3.19 -2.55; Pd 0.00 0.33 -4.18"}, "rearranged structure": {"energy_over_the_terrace_site_eV": -2.196, "nearest_neighbours_A": "1 Pd at 2.53, 1 Pd at 2.54, 1 Pd at 2.61, 1 Pd at 2.62, 1 Pd at 2.63, 1 Pd at 2.65, 1 Pd at 2.67, 1 Pd at 2.68", "distance_beyond_the_edge's_row_A": -0.04, "height_over_the_edge's_row_A": -0.15, "most_displaced_atom_of_the_slab": "Pd, by 2.50 Å, with its neighbours 1 Ir at 2.54, 1 Pd at 2.60, 1 Pd at 2.63, 1 Pd at 2.71, 1 Pd at 2.82 Å", "adatom's_Bader_charge_e": -0.01, "adatom's_Hirshfeld_moment_muB": 0.0, "change_in_the_work_function_eV": -0.03, "atoms_around_the_adatom_A": "Ir 0.00 0.00 0.00; Pd 0.01 -1.06 -2.30; Pd -1.07 2.24 0.54; Pd 1.34 -2.24 -0.14; Pd 1.38 1.40 -1.73; Pd -1.35 -2.25 -0.16; Pd 2.64 0.06 0.20; Pd -2.66 0.08 0.19; Pd -1.37 1.32 -1.88; Pd 2.74 -1.01 -2.24; Pd -2.74 -1.03 -2.25; Pd 0.04 3.71 -1.33"}}, "clean_surface": {"work_function_eV": {"PBEsol": 5.19, "r²SCAN+rVV10": 5.08, "RPBE": 4.87}, "largest_Hirshfeld_moment_of_an_atom_muB": {"PBEsol": 0.0, "r²SCAN+rVV10": 0.47, "RPBE": 0.37}}, "free_atom": {"moment_muB": {"PBEsol": 3.0, "r²SCAN+rVV10": 3.0, "RPBE": 3.0}}, "notes_on_the_results": {"doubts": ["The search met a structure in which the atom has gone beneath the surface, or displaced or reacted with its atoms, and which is 0.81 eV lower in PBEsol. So any barriers are those of a metastable adatom. In PBEsol that structure is the exchange's end.", "For the clean slab, the program warned in PBEsol that it couldn't rule out a lower magnetic state.", "For the rearranged structure, the program warned in PBEsol that it couldn't confirm the electronic state as the lowest.", "The clean slab is magnetic in r²SCAN+rVV10 (up to 0.47 μB on an atom) and RPBE (up to 0.37 μB on an atom), but not in PBEsol. That magnetism may be an error of the functional, which its values then carry."]}, "run_times": ["r²SCAN+rVV10 relaxation of a bulk metal in the DFT code (1 atoms): 9 s on 8 vCPUs (AMD EPYC).", "r²SCAN+rVV10 relaxation of a clean slab (96 atoms): 2,330 s on 16 vCPUs (Intel Xeon).", "PBEsol relaxation of a bulk metal in the DFT code (1 atoms): 7 s on 8 vCPUs (AMD EPYC).", "PBEsol relaxation of a clean slab, 2 runs (96 atoms): 336 to 835 s each on 16 vCPUs (AMD EPYC, AMD EPYC 9755).", "search for sites and paths on the learned potential PET-MAD-S v1.6.0 (97 atoms): 341 s on 8 vCPUs (Intel Xeon).", "PBEsol single points that steer the search in the DFT code, 6 runs (97 atoms): 15 to 27 s each on one H100.", "search for sites and paths on the learned potential PET-MAD-S v1.6.0, corrected to the DFT points so far, 3 runs (97 atoms): 231 to 515 s each on 8 vCPUs (AMD EPYC).", "PBEsol points that settle a minimum, and its search for lower states, in the DFT code, 4 runs (97 atoms): 42 to 61 s each on one H100.", "PBEsol points that settle a saddle, and its search for lower states, in the DFT code, 4 runs (97 atoms): 45 to 67 s each on one H100.", "PBEsol single point of a clean slab, with the search for lower states, in the DFT code (96 atoms): 1,041 s on 16 vCPUs (AMD EPYC).", "PBEsol states of a free atom in the DFT code (1 atoms): 30 s on 8 vCPUs (AMD EPYC).", "PBEsol single points for the adatom's vibrations in the DFT code, 6 runs (97 atoms): 42 to 59 s each on one H100.", "r²SCAN+rVV10 single point of a clean slab, with the search for lower states, in the DFT code (96 atoms): 43 s on one H100.", "r²SCAN+rVV10 states of a free atom in the DFT code (1 atoms): 242 s on 8 vCPUs (AMD EPYC).", "r²SCAN+rVV10 points that settle a minimum, and its search for lower states, in the DFT code, 4 runs (97 atoms): 85 to 100 s each on one H100.", "r²SCAN+rVV10 points that settle a saddle, and its search for lower states, in the DFT code, 4 runs (97 atoms): 95 to 168 s each on one H100.", "RPBE relaxation of a bulk metal in the DFT code (1 atoms): 12 s on 8 vCPUs (AMD EPYC).", "RPBE relaxation of a clean slab, 2 runs (96 atoms): 258 to 980 s each on 16 vCPUs (AMD EPYC 9755).", "RPBE single point of a clean slab, with the search for lower states, in the DFT code (96 atoms): 571 s on 16 vCPUs (AMD EPYC).", "RPBE states of a free atom in the DFT code (1 atoms): 49 s on 8 vCPUs (AMD EPYC).", "RPBE points that settle a minimum, and its search for lower states, in the DFT code, 4 runs (97 atoms): 42 to 51 s each on one H100.", "RPBE points that settle a saddle, and its search for lower states, in the DFT code, 4 runs (97 atoms): 51 to 59 s each on one H100."]}